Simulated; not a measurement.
{"formula": "YCu8Al4", "space_group": "I4/mmm", "property": "orbital make-up of the electronic states", "method": {"name": "r²SCAN, with Löwdin's projections of the states", "program": "our DFT code", "known_error": "In our tests on 61 crystals, our DFT code and VASP agreed within 0.05 eV on a centre and 1 point on a share nine times in ten, but another choice of orbitals often changes a share by 10 to 60% of itself, and typically moves a centre by 0.1 eV, or by 0.3 for an early metal's d and 0.7 for a metal's p."}, "notes": ["Our DFT code projects the states on free atoms' orbitals, made orthogonal by Löwdin's method, and our own script averages over energy, so counts and shares are approximate.", "A shell's centre is the mean energy of the middle 80% of its filled states, over all its element's atoms, and its marks are the means around their 10% and 90% points. Its count includes its share of the bonds, so a formally empty shell has one too.", "Energies are from the Fermi level, and states are counted down to −12 eV, or −17 for Y 4d and Al 3p. A shell may have gaps between its marks, so its centre is a mean and needn't be a level. Weight in a distant band can pull a mark far out, and the centre too.", "Densities of states are of both spins, and are converged to about 5%, except beside narrow peaks and in dips. Those at the Fermi level are averaged over about 0.1 eV, so beside a steep edge they take in its tail.", "The rest of the states lies in shells that aren't named, such as most elements' outer s, or in no orbital, as between the atoms. Most metals' empty p shells aren't projected on, so their neighbours' counts and shares take in part of that weight.", "The d shell of Y is wide enough to take in part of the neighbours' states, so its weight in the filled states and at the Fermi level can be too high."], "values": {"filled_shells": {"Y 4d": {"electrons_per_atom": 2.3, "centre_eV": -2.47, "lower_mark_eV": -6.3, "upper_mark_eV": -0.2}, "Cu 3d": {"electrons_per_atom": 9.7, "centre_eV": -3.36, "lower_mark_eV": -4.4, "upper_mark_eV": -2.3}, "Al 3p": {"electrons_per_atom": 2.8, "centre_eV": -3.74, "lower_mark_eV": -7.4, "upper_mark_eV": -0.6}}, "states_at_the_fermi_level_per_eV_per_atom": 0.36, "mean_states_per_eV_per_atom_in_ranges_from_the_fermi_level": {"−1.5 to 0 eV": 0.4, "−0.3 to 0 eV": 0.35, "0 to 0.3 eV": 0.34, "0 to 1.5 eV": 0.27}, "shares_at_the_fermi_level_percent": {"Al 3p": 30, "Y 4d": 21, "Cu 3d": 18, "the rest": 30}, "states_at_the_fermi_level_per_eV_per_atom_of_its_element": {"Y 4d": 0.99, "Cu 3d": 0.11, "Al 3p": 0.36}}, "structure": {"cell": {"a": 8.467, "c": 5.048}, "sites": [["Y", "2a", 0, 0, 0], ["Cu", "8i", 0.3526, 0, 0], ["Cu", "8j", 0.2808, 0.5, 0], ["Al", "8f", 0.25, 0.25, 0.25]], "relaxed_in": "r²SCAN", "starting_structure": "a calculated one from the Alexandria database"}, "ground_state": {"method": "r²SCAN", "program": "our DFT code", "energy_above_hull_meV_per_atom": 72, "magnetic_order": "none"}, "notes_on_the_results": {"notes": ["Within 1.5 eV of the Fermi level the density of states, per eV and atom and averaged over about 0.1 eV, is highest (0.48) at −0.55 eV. Within 1.5 eV of the Fermi level it is lowest (0.19) at +0.70 eV."]}, "run_times": {"this_property": ["Our DFT code, r²SCAN single point with density of states (13 atoms, 8×8×8 k-mesh, 15×15×15 k-mesh for the density of states): 51 s on 16 vCPUs (Intel Xeon)."]}}